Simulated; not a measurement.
{"formula": "Ca2MgZnBi4", "space_group": "I-4m2", "property": "electric field gradients and quadrupole couplings", "method": {"name": "r²SCAN+rVV10", "program": "dft", "known_error": "In our tests on 74 crystals, 83 quadrupole couplings of various elements lay typically 10% from the measured ones, and within 25% four times in five, though small ones can be far off."}, "notes": ["The gradients are for atoms at rest. Vzz is the tensor's principal value of largest size. A coupling is the size of eQVzz/h, for the isotope's tabulated quadrupole moment Q (Stone, IAEA, INDC(NDS)-0833, 2021, and for Bi arXiv:2503.19488). A site's number counts its element's sites in the structure's order. The gradients are calculated with harder PAW data than usual, which can change the gradients at elements other than Bi by about a tenth.", "Spin–orbit coupling is left out, which can move the gradients at and beside Bi. In our tests it moved some heavy elements' by next to nothing, and Bi's in Bi₂Se₃ by over half."], "caution": "Some of these results are doubtful; see the notes after them.", "structure": {"cell": {"a": 4.482, "c": 22.491}, "sites": [["Ca", "4e", 0, 0, 0.1128], ["Mg", "2c", 0, 0.5, 0.25], ["Zn", "2d", 0, 0.5, 0.75], ["Bi", "4e", 0, 0, 0.3329], ["Bi", "4f", 0, 0.5, 0.5011]], "relaxed_in": "r²SCAN+rVV10", "starting_structure": "a calculated one from the Open Quantum Materials Database"}, "values": {"sites": {"Ca": {"Vzz_1e21_V_per_m2": 0.38, "asymmetry": 0.03, "isotope": "43Ca", "quadrupole_coupling_size_MHz": 0.377, "highest_NQR_line_MHz": 0.081}, "Mg": {"Vzz_1e21_V_per_m2": -0.33, "asymmetry": 0.0, "isotope": "25Mg", "quadrupole_coupling_size_MHz": 1.58, "highest_NQR_line_MHz": 0.473}, "Zn": {"Vzz_1e21_V_per_m2": 0.11, "asymmetry": 0.0, "isotope": "67Zn", "quadrupole_coupling_size_MHz": 0.327, "highest_NQR_line_MHz": 0.098}, "Bi1": {"Vzz_1e21_V_per_m2": -32.1, "asymmetry": 0.09, "Vzz_axis": "at right angles to c", "isotope": "209Bi", "quadrupole_coupling_size_MHz": 328, "highest_NQR_line_MHz": 54.6}, "Bi2": {"Vzz_1e21_V_per_m2": -96.3, "asymmetry": 0.31, "Vzz_axis": "along c", "isotope": "209Bi", "quadrupole_coupling_size_MHz": 982, "highest_NQR_line_MHz": 162}}}, "ground_state": {"method": "r²SCAN+rVV10", "program": "dft", "energy_above_hull_meV_per_atom": 35, "magnetic_order": "none"}, "notes_on_the_results": {"notes": ["By Löwdin's projections, Bi1's p orbital along the axis of Vzz holds 1.53 electrons, and the two across it 1.43 each on average; Bi2's p orbital along the axis of Vzz holds 1.51 electrons, and the two across it 0.99 each on average. These counts move charge from anions to cations, so they compare only between sites with like neighbours, and to about 0.03 electron. In our tests such counts followed large changes of a gradient, but not always those of about 10%.", "At Ca, Mg and Zn, a coarser mesh of k-points may change the gradient by up to a quarter, or by 0.04 × 10²¹ V/m² where it is small."]}, "run_times": {"this_property": ["r²SCAN+rVV10 single point with electric field gradients, 2 runs (8 atoms, 800 eV cutoff): 41 s (800 k-points) and 91 s (1,944 k-points) on 16 vCPUs (AMD EPYC).", "r²SCAN+rVV10 single point (8 atoms, 512 k-points): 53 s on 4 vCPUs (AMD EPYC).", "Together these used 39 vCPU-minutes."]}}